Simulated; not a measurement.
{"formula": "LaAg3S3", "space_group": "R-3", "property": "infrared spectrum", "method": {"name": "r²SCAN, from the harmonic vibrations at Γ and the Born charges", "program": "dft", "known_error": "In our tests of r²SCAN on 200 measured infrared and Raman lines of 41 crystals, half of the frequencies were within 1.6% and nine in ten within 7%, soft ones worst, but no intensity was compared with a measurement."}, "notes": ["By symmetry, the optical modes are 7Ag + 7Eg, seen in Raman spectra alone; and 6Au + 6Eu, seen in infrared spectra alone.", "Only a few kinds of bond are examined in naming a mode's motion, so it may also stretch others.", "The lines are at their harmonic, transverse frequencies. Stability away from Γ wasn't calculated. Intensities are areas, averaged over directions and for a mole of the formula as it's written. A relative one has the largest as 100, and is null where symmetry forbids the line. Brackets give the direction of the field that is absorbed. Only the main shares of the kinetic energy are given.", "The remaining notes are on the crystal's structure and ground state.", "r²SCAN puts Cu's and Ag's filled d levels too high, so such a compound's gap is typically 0.6 to 1.1 eV too narrow, and can close."], "structure": {"cell": {"a": 7.349, "c": 20.6}, "sites": [["Ag", "18f", 0.0022, 0.3215, 0.1234], ["La", "6c", 0, 0, 0.3337], ["S", "18f", 0.0016, 0.348, 0.9212]], "relaxed_in": "r²SCAN", "starting_structure": "a calculated one from the Alexandria database"}, "values": {"infrared_active_lines": 12, "strongest_line_cm-1": 174, "its_intensity_km_per_mol": 915, "total_intensity_km_per_mol": 2375, "highest_polar_longitudinal_frequency_cm-1": 289, "lines": [{"frequency_cm-1": 40, "symmetry": "Ag", "relative_intensity": null, "raman_active": true, "kinetic_energy": "Ag 95%"}, {"frequency_cm-1": 46, "symmetry": "Au (∥ c)", "relative_intensity": 0, "raman_active": false, "kinetic_energy": "Ag 93%"}, {"frequency_cm-1": 46, "symmetry": "Eg", "relative_intensity": null, "raman_active": true, "kinetic_energy": "Ag 97%"}, {"frequency_cm-1": 54, "symmetry": "Eu (⊥ c)", "relative_intensity": 0, "raman_active": false, "kinetic_energy": "Ag 93%"}, {"frequency_cm-1": 55, "symmetry": "Eg", "relative_intensity": null, "raman_active": true, "kinetic_energy": "Ag 87%"}, {"frequency_cm-1": 63, "symmetry": "Au (∥ c)", "relative_intensity": 0, "raman_active": false, "kinetic_energy": "Ag 96%"}, {"frequency_cm-1": 66, "symmetry": "Eu (⊥ c)", "relative_intensity": 0, "raman_active": false, "kinetic_energy": "Ag 73%, La 21%"}, {"frequency_cm-1": 68, "symmetry": "Ag", "relative_intensity": null, "raman_active": true, "kinetic_energy": "Ag 96%"}, {"frequency_cm-1": 77, "symmetry": "Eg", "relative_intensity": null, "raman_active": true, "kinetic_energy": "Ag 83%"}, {"frequency_cm-1": 79, "symmetry": "Ag", "relative_intensity": null, "raman_active": true, "kinetic_energy": "Ag 97%"}, {"frequency_cm-1": 86, "symmetry": "Ag", "relative_intensity": null, "raman_active": true, "kinetic_energy": "La 96%"}, {"frequency_cm-1": 88, "symmetry": "Eu (⊥ c)", "relative_intensity": 1, "raman_active": false, "kinetic_energy": "Ag 63%, La 30%"}, {"frequency_cm-1": 111, "symmetry": "Au (∥ c)", "relative_intensity": 5, "raman_active": false, "kinetic_energy": "Ag 41%, La 39%, S 20%"}, {"frequency_cm-1": 126, "symmetry": "Eg", "relative_intensity": null, "raman_active": true, "kinetic_energy": "La 82%"}, {"frequency_cm-1": 162, "symmetry": "Au (∥ c)", "relative_intensity": 62, "raman_active": false, "kinetic_energy": "S 68%, La 28%", "motion": "stretches Ag–S"}, {"frequency_cm-1": 174, "symmetry": "Eu (⊥ c)", "relative_intensity": 100, "raman_active": false, "kinetic_energy": "S 79%", "motion": "stretches Ag–S"}, {"frequency_cm-1": 179, "symmetry": "Eg", "relative_intensity": null, "raman_active": true, "kinetic_energy": "S 85%", "motion": "stretches Ag–S"}, {"frequency_cm-1": 200, "symmetry": "Ag", "relative_intensity": null, "raman_active": true, "kinetic_energy": "S 95%", "motion": "stretches Ag–S"}, {"frequency_cm-1": 212, "symmetry": "Eu (⊥ c)", "relative_intensity": 52, "raman_active": false, "kinetic_energy": "S 91%", "motion": "stretches Ag–S"}, {"frequency_cm-1": 217, "symmetry": "Au (∥ c)", "relative_intensity": 26, "raman_active": false, "kinetic_energy": "S 86%", "motion": "stretches Ag–S"}, {"frequency_cm-1": 224, "symmetry": "Eg", "relative_intensity": null, "raman_active": true, "kinetic_energy": "S 95%", "motion": "stretches Ag–S"}, {"frequency_cm-1": 252, "symmetry": "Eu (⊥ c)", "relative_intensity": 13, "raman_active": false, "kinetic_energy": "S 99%", "motion": "stretches Ag–S"}, {"frequency_cm-1": 258, "symmetry": "Eg", "relative_intensity": null, "raman_active": true, "kinetic_energy": "S 96%", "motion": "stretches Ag–S"}, {"frequency_cm-1": 258, "symmetry": "Ag", "relative_intensity": null, "raman_active": true, "kinetic_energy": "S 95%", "motion": "stretches Ag–S"}, {"frequency_cm-1": 274, "symmetry": "Ag", "relative_intensity": null, "raman_active": true, "kinetic_energy": "S 99%", "motion": "stretches Ag–S"}, {"frequency_cm-1": 288, "symmetry": "Au (∥ c)", "relative_intensity": 0, "raman_active": false, "kinetic_energy": "S 98%", "motion": "stretches Ag–S"}]}, "ground_state": {"method": "r²SCAN", "program": "dft", "energy_above_hull_meV_per_atom": 37, "magnetic_order": "none"}, "notes_on_the_results": {"notes": ["The Born charges, as means over directions and each element's atoms, are 1.06 for Ag, 4.38 for La and −2.52 for S. A line's dipole needn't follow from the mean Born charges, since their principal values run from −3.05 to −1.54 for S."]}, "run_times": {"this_property": ["r²SCAN DFPT Γ-point phonons, permittivity and Born charges with their ground state (14 atoms, 4×4×4 k-mesh, further k-points of its own for the field's response): 1.9 min on 16 vCPUs (AMD EPYC)."]}}